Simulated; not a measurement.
{"title": "Diffusion of La through Mo, by vacancies", "series": ["Guests in Mo, on the host's site", "La in elemental metals, on the host's site"], "method": "Plane-wave PAW DFT in our DFT code, in a neutral periodic cell of the ideal crystal, of fixed size, at 0 K, with no zero-point energy or spin–orbit coupling. The learned potential PET-OMat-S 1.0 proposed starting structures, and gives none of the values. r²SCAN relaxed them with quicker settings: a 2×2×2 k-mesh, a smearing of 0.2 eV, coarser grids, larger cores for a host's late metals, and plane waves that fade out around 390 eV. r²SCAN's energies are single points at those structures, on a 5×5×5 mesh (interpolated from a coarser one) with that cutoff at 450 eV and a search for lower electronic and magnetic states, and are extrapolated from a smearing of 0.1 eV to none. PBEsol, RPBE and optB86b-vdW gave single points on the coarse mesh, with spin only where r²SCAN has moments and with those structures stretched to each one's own lattice, and take r²SCAN's correction for the mesh.", "search": "The potential found 3 forms and tried 17 paths between them. r²SCAN then made 4 relaxations, screened the saddles that could matter by single points, and made 1 climbing-image elastic band, from bent starts. No saddle's vibrations were calculated. The search allows one vacancy, within 5.0 Å of the guest, and at most one host atom on a wrong site, so it leaves out clusters of vacancies. This is diffusion through the perfect lattice, while in a real film grain boundaries are often much faster.", "definitions": "The migration barrier is the highest saddle of the lowest path found on which the guest can travel without end, over the defect's lowest form. The pair has to travel as a whole, so the vacancy must also get round the guest, or leave it and come back. A binding energy is positive where the two attract. The activation energies are the highest saddle over the lone guest on its site, with and without the cost of making the vacancy, and hold at low temperature while few guests are paired. But where a vacancy costs less than the binding energy, most guests on these sites are paired in equilibrium, so the one with equilibrium vacancies counts from the pair, and equals the migration barrier. Clusters aren't allowed for. A guest that prefers another sort of site has to pay that difference too. A removed host atom joins the host. A relaxation volume is by how much the defect would swell a free crystal, and directions are on the conventional cell's three axes.", "known_errors": "Against measurements, the main method's activation energies were 7% off on average (0.23 eV, and at worst 32% too low, for Pt in Pt) for self-diffusion in 9 metals, and 6% off on average (0.22 eV, and at worst 17% too high, for Al in Zr) for 14 solutes in Ni, W, Ti and Zr. Differences between guests in one host were off by 0.28 eV, which is 74% of their mean size, and 10 of the 11 over 0.3 eV had the right sign. That misses our mark for the differences. The barrier wasn't checked apart from the other terms. In tests, a final mesh 1.6 times as dense moved 9 barriers by 0.01 eV on average (0.4% of their size, and 0.03 eV at most), and 21 vacancies' formation energies by 0.03 eV on average (1.4% of their size, and 0.13 eV at most). Cells of twice the size moved 14 barriers by 0.09 eV on average (3.0% of their size, and 0.39 eV at most), and 12 vacancies' formation energies by 0.07 eV on average (2.3% of their size, and 0.29 eV at most). VASP in our DFT code's place moved 7 barriers by 0.01 eV on average (0.3% of their size, and 0.02 eV at most), and 4 vacancies' formation energies by 0.01 eV on average (0.3% of their size, and 0.02 eV at most). The search can miss a lower path or form. Of 53 routes that a test searched again, twice as hard and with other potentials, 4 ended with a saddle or a resting form over 0.1 eV lower, and 2 with one that much higher, by up to 23% of the barrier. Binding energies are less sure in proportion. The denser mesh moved 7 of them by 0.03 eV on average (9% of their size, and 0.06 eV at most), and the larger cells moved 10 by 0.04 eV (10%, and 0.14 eV at most).", "host": {"name": "Mo", "structure": "body-centred cubic", "space_group": "Im-3m (229)", "r²SCAN lattice constants, Å": [3.151, 3.151, 3.151], "r²SCAN bulk modulus, GPa": 273, "supercell": "108 sites, at least 13.37 Å from their images"}, "values": {"migration barrier, eV": {"r²SCAN": 2.47, "PBEsol": 2.24, "RPBE": 2.2, "optB86b-vdW": 2.18}, "vacancy's formation energy, eV": {"r²SCAN": 3.11, "PBEsol": 2.98, "RPBE": 2.79, "optB86b-vdW": 2.9}, "activation energy with equilibrium vacancies, eV": {"r²SCAN": 4.03, "PBEsol": 3.91, "RPBE": 3.59, "optB86b-vdW": 3.75}, "binding energy of the lowest pair, eV": {"r²SCAN": 1.55, "PBEsol": 1.31, "RPBE": 1.4, "optB86b-vdW": 1.33}, "activation energy at a fixed concentration of vacancies, eV": {"r²SCAN": 0.92, "PBEsol": 0.93, "RPBE": 0.8, "optB86b-vdW": 0.85}, "r²SCAN binding energy of a pair 4.46 Å apart, partly with the quicker settings, eV": 0.03, "the path's highest hop that moves the guest": {"in which": "an atom of Mo moves 2.69 Å and the guest moves 1.32 Å", "its top over the lowest pair, eV": {"r²SCAN": 2.47, "PBEsol": 2.24, "RPBE": 2.2, "optB86b-vdW": 2.18}}, "directions": "That barrier is for travel in all three dimensions.", "agreement": "r²SCAN, PBEsol, RPBE and optB86b-vdW put the migration barrier from 2.18 to 2.47 eV, a spread of 12% of r²SCAN's value."}, "rates": {"about": "Each is log₁₀ of a rate in s⁻¹, as ν exp(−E/kT) with that functional's energy. ν is 3.6 THz, the frequency in a sine-shaped well of the limiting hop's r²SCAN height, length and mass. That leaves out the entropy and the number of equivalent hops, which can add two or more decades, and an error of 0.1 eV is 0.75 decades at 400 °C.", "one pair's passages over the highest saddle": {"100 °C": {"r²SCAN": -20.9, "PBEsol": -17.6, "RPBE": -17.1, "optB86b-vdW": -16.9}, "400 °C": {"r²SCAN": -6.0, "PBEsol": -4.2, "RPBE": -3.9, "optB86b-vdW": -3.8}, "800 °C": {"r²SCAN": 0.9, "PBEsol": 2.1, "RPBE": 2.2, "optB86b-vdW": 2.3}}, "one guest atom's, with equilibrium vacancies": {"100 °C": {"r²SCAN": -41.9, "PBEsol": -40.2, "RPBE": -36.0, "optB86b-vdW": -38.0}, "400 °C": {"r²SCAN": -17.6, "PBEsol": -16.7, "RPBE": -14.3, "optB86b-vdW": -15.5}, "800 °C": {"r²SCAN": -6.4, "PBEsol": -5.8, "RPBE": -4.3, "optB86b-vdW": -5.0}}}, "the lowest form, in r²SCAN": {"form": "The guest lies off the sites, 1.36 Å from the nearest. Empty sites: Mo (1.4 Å from the guest), Mo (1.4 Å from the guest).", "guest's nearest atoms' distances, Å": {"Mo": [2.77, 2.77, 2.77, 2.77, 2.77, 2.77, 3.44, 3.44, 3.44, 3.45, 3.45, 3.45]}, "guest's Bader charge, e": 0.68, "guest's Bader volume, Å³": 19.8, "guest's moment, μB": 0.0, "relaxation volume, Å³": 3.4, "atoms around the guest (x y z from it, Å)": "Mo -0.85 0.85 2.49; Mo 2.49 0.85 -0.85; Mo -2.50 -0.84 0.84; Mo 0.84 -0.84 -2.50; Mo -0.86 -2.49 -0.86; Mo 0.85 2.50 0.85; Mo -0.82 -2.36 2.36; Mo 2.36 -2.36 -0.82; Mo 2.36 0.82 2.36; Mo -2.37 -0.81 -2.37; Mo -2.37 2.37 0.81; Mo 0.81 2.37 -2.37"}, "the highest saddle, in r²SCAN": {"on a hop in which": "an atom of Mo moves 2.69 Å and the guest moves 1.32 Å", "guest's nearest atoms' distances, Å": {"Mo": [2.75, 2.75, 2.75, 2.85, 2.87, 2.87, 2.98, 3.07, 3.12, 3.18, 3.18, 3.31, 3.32, 3.33]}, "guest's Bader charge, e": 0.56, "guest's Bader volume, Å³": 18.3, "guest's moment, μB": 0.0, "relaxation volume, Å³": 4.0, "atoms around the guest (x y z from it, Å)": "Mo -1.48 -1.51 1.76; Mo -1.48 1.76 -1.51; Mo 1.75 -1.51 -1.50; Mo -1.47 1.73 1.73; Mo 1.74 -1.49 1.73; Mo 1.74 1.73 -1.50; Mo 1.73 1.72 1.71; Mo -1.01 -2.03 -2.06; Mo -3.12 0.12 0.12; Mo 0.17 -3.17 0.16; Mo 0.18 0.16 -3.18; Mo 0.14 0.12 3.31; Mo 0.14 3.31 0.12; Mo 3.33 0.11 0.11"}, "path": {"about": "Energies here are r²SCAN's with the quicker settings, over form A, which is the lowest with the final ones. These hops can be repeated without end, and each round advances the guest by 1.58 Å along [0 0 1] on average.", "forms": {"A": {"energy, eV": 0.0, "form": "The guest lies off the sites, 1.36 Å from the nearest. Empty sites: Mo (1.4 Å from the guest), Mo (1.4 Å from the guest)."}, "B": {"energy, eV": 1.53, "form": "The guest is on a site of Mo, 0.05 Å from its centre. Empty site: Mo (4.4 Å from the guest)."}}, "hops": [{"from": "A", "to": "B", "in which": "an atom of Mo moves 2.69 Å and the guest moves 1.32 Å", "top, eV": 2.49}, {"from": "B", "to": "A", "in which": "an atom of Mo moves 2.69 Å and the guest moves 1.32 Å", "top, eV": 2.49}]}, "run_times": ["r²SCAN relaxation of the perfect supercell, in our DFT code (108 atoms): 127 s on 16 vCPUs (AMD EPYC).", "r²SCAN single points at the full cutoff, on the fine mesh with a search for lower electronic states, and on the coarse mesh, in our DFT code, 2 runs (107 to 108 atoms): 882 to 1,016 s each on 16 vCPUs (AMD EPYC).", "single points in PBEsol, RPBE, optB86b-vdW, in our DFT code, 2 runs (107 to 108 atoms): 163 to 174 s each on 8 vCPUs (AMD EPYC).", "relaxations of a reference crystal or molecule in each functional, in our DFT code, 4 runs (1 to 4 atoms): 5 to 47 s each on 8 vCPUs (AMD EPYC).", "a search for forms and paths with the learned potential PET-OMat-S 1.0, which only proposes structures (107 atoms): 311 s on 8 vCPUs (AMD EPYC).", "a stretch of the search for the lowest path, which is many r²SCAN relaxations and elastic bands, in our DFT code (107 atoms): 43 s on one H100.", "r²SCAN single points at the full cutoff, on the fine mesh with a search for lower electronic states, and on the coarse mesh, in our DFT code, 3 runs (107 to 108 atoms): 43 to 54 s each on one H100.", "single points in PBEsol, RPBE, optB86b-vdW, in our DFT code, 2 runs (107 to 108 atoms): 14 to 21 s each on one H100.", "a search for single sites' forms with the learned potential PET-OMat-S 1.0, which only proposes structures, 2 runs (107 to 108 atoms): 56 to 127 s each on 4 vCPUs (AMD EPYC).", "r²SCAN relaxations of one site, in our DFT code, 2 runs (107 to 108 atoms): 146 to 197 s each on 8 vCPUs (AMD EPYC)."]}